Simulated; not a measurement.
{"formula": "CaSnTe2", "space_group": "P4/mmm", "property": "quasiparticle band gap", "method": {"name": "G₀W₀ from r²SCAN, without phonons or spin–orbit coupling, but for the values that name the coupling", "program": "dft", "known_error": "In our tests on 16 semiconductors with heavy atoms, none an oxide, G₀W₀ from r²SCAN missed the measured band gap by 0.2 eV on average without spin–orbit coupling, and by 0.13 with it."}, "notes": ["For the gap with spin–orbit coupling, each band edge is moved as the coupling moves it in r²SCAN.", "The DFT code gives the quasiparticle levels, and our own scripts extrapolate them in plane waves and k-points and interpolate them onto a denser mesh of k-points.", "The remaining notes are on the crystal's structure and ground state.", "The ground state's two gaps alone don't show whether spin–orbit coupling has inverted the bands."], "values": {"band_gap_eV": 0.62, "gap_type": "direct", "valence_top_at": "R", "conduction_bottom_at": "R", "least_direct_gap_eV": 0.62, "numerical_error_eV": 0.06, "quasiparticle_weight_at_valence_top": 0.76, "quasiparticle_weight_at_conduction_bottom": 0.76, "gap_between_the_same_states_in_r²SCAN_eV": 0.4, "gap_between_the_same_states_with_bare_exchange_eV": 3.5, "band_gap_with_spin_orbit_eV": 0.35, "least_direct_gap_with_spin_orbit_eV": 0.35}, "structure": {"cell": {"a": 4.489, "c": 6.36}, "sites": [["Ca", "1a", 0, 0, 0], ["Sn", "1d", 0.5, 0.5, 0.5], ["Te", "1b", 0, 0, 0.5], ["Te", "1c", 0.5, 0.5, 0]], "relaxed_in": "r²SCAN+rVV10", "starting_structure": "a calculated one from the Alexandria database"}, "ground_state": {"method": "r²SCAN+rVV10", "program": "dft", "energy_above_hull_meV_per_atom": 11, "band_gap_eV": 0.38, "band_gap_with_spin_orbit_eV": 0.12, "magnetic_order": "none"}, "notes_on_the_results": {"notes": ["G₀W₀ starts from r²SCAN without rVV10, whose gap on this structure is 0.40 eV.", "On 128 k-points, with the screening and the empty bands cut off at 100 eV, G₀W₀'s gap is an unconverged 0.46 eV. Extrapolating the mesh, from 64 and 128 points, changes that by +0.04 eV. Extrapolating the basis, by runs with harder PAW files and cutoffs of up to 400 eV on a coarser mesh, and by a remainder that is fitted to higher cutoffs in small cells, changes it by +0.11 eV. The numerical error is about ±0.06 eV, mostly from the basis.", "With the coupling, r²SCAN's least direct gap is 0.13 eV. Its bands are taken not to be inverted, since the states on the gap's two sides don't exchange their weights on the elements."]}, "run_times": {"this_property": ["G₀W₀@r²SCAN quasiparticle energies with their ground state, 4 runs (4 atoms): from 4 s (4 k-points, 319 bands, 100 eV screening cutoff) to 19 s (4 k-points, 1,252 bands, 260 eV screening cutoff) on 4 vCPUs (AMD EPYC), summing to 42 s.", "G₀W₀@r²SCAN quasiparticle energies with their ground state, 2 runs (4 atoms): 11 s (128 k-points, 319 bands, 100 eV screening cutoff) and 20 s (4 k-points, 2,360 bands, 400 eV screening cutoff) on 16 vCPUs (AMD EPYC).", "r²SCAN+rVV10 single point with band energies (4 atoms, 245 k-points, bands at 17 k-points): 5 s on 4 vCPUs (AMD EPYC).", "r²SCAN single point, 2 runs (4 atoms): 6 s (64 k-points) and 9 s (294 k-points) on 4 vCPUs (AMD EPYC).", "r²SCAN single point with band energies, 3 runs (4 atoms, 245 k-points): from 6 s (bands at 4 k-points) to 11 s (bands at 102 k-points) on 4 vCPUs (AMD EPYC), summing to 24 s.", "r²SCAN+SOC single point with band energies (4 atoms, 108 k-points, with a search for the band edges over many further k-points): 5 s on 16 vCPUs (Intel Xeon).", "r²SCAN+SOC single point with band energies (4 atoms, 108 k-points, bands at 7 k-points): 7 s on 4 vCPUs (AMD EPYC).", "r²SCAN single point with band energies (4 atoms, 108 k-points, bands at 7 k-points): 4 s on 4 vCPUs (AMD EPYC).", "Together these used 16 vCPU-minutes."]}}